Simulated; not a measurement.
{"formula": "Ta12V", "space_group": "R-3m", "property": "relaxed structure and formation energy", "method": {"name": "r²SCAN", "program": "dft", "known_error": "On alloys and other crystals with few anions or none in our tests, it missed measured formation enthalpies by 0.05 eV per atom and volumes by 1.5% on average. Its competing phases and elements may have used any of our builds. Put on one zero, their energies agreed within 0.13 meV per atom in nine of ten, but about one magnetic run in fifty ended in another state."}, "notes": ["A learned potential took the relaxation's first steps, and DFT finished it. No distortion of lower symmetry was looked for, except any that an order of spins or orbitals brings, so the crystal may be unstable against one.", "The values with spin–orbit coupling rest on a further run, with no atom moved. All the others leave it out.", "The hull is built from a list of measured and predicted phases of these elements, in the same method. Most of those were relaxed by a learned potential and then loosely by DFT, which in a few left the potential's cell as it was.", "In our tests the cohesive energies of 22 transition metals missed by 0.4 eV per atom on average, and a compound carries its elements' errors in proportion.", "The states at the Fermi level are averaged over about 0.1 eV.", "A label such as Ta1 counts that element's sites, in the structure's order.", "The formation energy is relative to bcc Ta and bcc V.", "Our list of phases has no other structure of this formula, so none was compared."], "structure": {"cell": {"a": 5.397, "c": 28.086}, "sites": [["Ta", "6c", 0, 0, 0.1672], ["Ta", "6c", 0, 0, 0.3519], ["Ta", "6c", 0, 0, 0.455], ["Ta", "18h", 0.1661, 0.8339, 0.7416], ["V", "3a", 0, 0, 0]], "relaxed_in": "r²SCAN", "before_relaxation": {"source": "a calculated one from the Open Quantum Materials Database", "space_group": "R-3m", "cell": {"a": 5.423, "c": 28.054}, "sites": [["Ta", "6c", 0, 0, 0.1673], ["Ta", "6c", 0, 0, 0.3517], ["Ta", "6c", 0, 0, 0.4544], ["Ta", "18h", 0.1661, 0.8339, 0.7417], ["V", "3a", 0, 0, 0]]}}, "values": {"formation_energy_eV_per_atom": 0.077, "energy_above_hull_meV_per_atom": 101, "cohesive_energy_eV_per_atom": 7.63, "band_gap_eV": 0.0, "states_at_fermi_level_per_eV_per_atom": 0.75, "unenhanced_sommerfeld_coefficient_mJ_per_K2_per_mol_of_atoms": 1.77, "density_g_per_cm3": 15.63, "volume_Å3_per_atom": 18.16, "magnetic_order": "none", "formation_energy_with_spin_orbit_eV_per_atom": 0.072, "band_gap_with_spin_orbit_eV": 0.0, "states_at_fermi_level_with_spin_orbit_per_eV_per_atom": 0.75, "dimensions_of_bonding": 3, "is_polar": false, "nearest_neighbours_Å": {"Ta–Ta": 2.53, "Ta–V": 2.62}, "neighbours": {"Ta1": "15 Ta at 2.99 to 3.37 Å", "Ta2": "13 Ta at 2.90 to 3.29 Å and 3 V at 3.16 Å", "Ta3": "14 Ta (1 at 2.53 and 13 at 2.90 to 3.37 Å)", "Ta4": "1 V at 2.62 Å and 11 Ta at 2.69 to 3.13 Å [icosahedron]", "V": "12 Ta (6 at 2.62 and 6 at 3.16 Å) [icosahedron]"}, "lowest_mixture_of_other_formulas": [{"formula": "Ta", "space_group": "P-42_1m", "share_of_atoms": 0.885, "formation_energy_eV_per_atom": -0.01, "lies_below_the_elements_reference": true, "structure_is_from": "the Materials Project"}, {"formula": "TaV2", "space_group": "P6_3/mmc", "share_of_atoms": 0.115, "formation_energy_eV_per_atom": -0.136, "structure_is_by_analogy": true}], "energy_above_that_mixture_meV_per_atom": 101}, "notes_on_the_results": {"notes": ["The TaV₂ in the mixture lies 15 meV per atom below a measured form, which is in space group Fd-3m (COD 1527465).", "No lower state came from starting with parallel or opposed spins."]}, "run_times": {"relaxation_and_ground_state": ["The learned potential PET-OMat, first guess at the structure, which DFT may not use (13 atoms): 9 s on 4 vCPUs (AMD EPYC).", "r²SCAN single point, 7 runs (13 atoms): from 12 s (196 k-points, light settings) to 45 s (196 k-points, spin-polarised, light settings) on 4 vCPUs (Intel Xeon), summing to 3.2 min.", "r²SCAN single point, 3 runs (26 atoms, spin-polarised, light settings): from 15 s (98 k-points) to 43 s (100 k-points) on 16 vCPUs, summing to 82 s.", "r²SCAN relaxation (13 atoms, 196 k-points, 6 steps): 7 s on 16 vCPUs (AMD EPYC).", "r²SCAN single point with band energies (13 atoms, 242 k-points, bands at 98 k-points): 14 s on 16 vCPUs (Intel Xeon).", "r²SCAN single point with density of states (13 atoms, 81 k-points, 648-point k-mesh for the density of states): 6 s on 16 vCPUs (Intel Xeon).", "r²SCAN+SOC single point with density of states (13 atoms, 81 k-points, 648-point k-mesh for the density of states): 13 s on 16 vCPUs (AMD EPYC).", "Together these used 46 vCPU-minutes."]}}